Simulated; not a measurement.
{"material": "amorphous Zr₀.₇Mg₀.₃O₁.₇ on InGaAs₂", "family": "amorphous insulators on silicon, germanium and other cubic channels", "design": {"channel": "InGaAs2", "host": "Zr", "guest": "Mg", "share": 0.3, "nitrogen": 0}, "what": "one periodic stack of amorphous Zr₀.₇Mg₀.₃O₁.₇ and InGaAs₂(001), with two interfaces", "formula": "Ga24In24Mg16Zr37As40O102", "method": "A stack is periodic, with two abrupt interfaces on InGaAs₂(001), and has no native oxide, interlayer, hydrogen or fixed charge. Both of the channel's faces end in Ga and In. The insulator has just enough extra anions to take the electrons of the faces' cut bonds. The channel is an unstrained, ordered cell of eight atoms, and not a random alloy. The insulator was melted and quenched between the faces by the learned potential PET-MAD, with every mass set to 25 u, under restraints that keep the channel whole, its back bonds free of anions, the anions apart and the film unpolarised. Then r²SCAN relaxed it for up to about eight steps at one k-point, with the channel's inner planes held, and lined up the two sides by the potentials at their atoms. The insulator's edges are medians over 6 cells of the glass alone, which PET-MAD quenched and r²SCAN relaxed. They are from PBE0 with 1/ε∞ of exact exchange, in one snapshot of PET-MAD's zero-point and 300 K vibrations. The channel's edges are HSE06's at r²SCAN's lattice, with the valence edge raised as spin–orbit coupling raises r²SCAN's. The code is our DFT code, but for the channel's lattice and spin–orbit shift and the glass's ε∞, which are VASP's.", "check_against_measurements": {"summary": "This method failed its check, against internal photoemission from one group on 12 channels and photoemission from seven groups on silicon. Between channels, a change in the insulator's conduction edge over the channel's valence edge was 0.68 eV off (root mean square), where 0.5 was allowed and predicting no change gives 0.70. A change of insulator was 0.69 eV off for electrons, against 0.64, and 0.87 for holes, against 0.92. Without silica, both were about twice as far off as predicting no change. Against internal photoemission, the conduction edges of insulators other than silica lay 0.5 eV too low on silicon, on average, and 0.5 eV too high on germanium. Barriers for holes were 0.7 eV too high on average, and Al₂O₃'s and HfO₂'s on silicon 0.9 to 2.3 eV too high. Nine of the alloy channels weren't compared, SiGe among them. The channel's gap, which the barrier for electrons subtracts, is unchecked, as are the density, the permittivity and the bonds.", "properties": {}}, "caveats": ["The potential feels no long-range field, and it sets where the ions near the interface end up, and so the interface's dipole. Melting eight pairs again in r²SCAN moved their mean barriers by up to 0.7 eV, and the standard errors leave that out.", "A stack has a gap if r²SCAN gives it over 0.3 eV at its one k-point. The others are averaged in, and the mean is unsound if they are the majority.", "By our own rule, a cell is partly crystallised if its cations' strongest Bragg peak is over half a perfect crystal's. Glassy ones have 0.15 to 0.4 of it, and some lie between.", "The hybrid's gaps of these glasses can miss those of real films by about 2 eV either way. Silica's is 9.9 eV against a measured 8.9 (Afanas'ev and Stesmans, 2000)."], "this_stack": {"electron_barrier_ev": 2.534, "hole_barrier_ev": 2.664, "r2scan_gap_at_one_k_point_ev": 1.518}, "mean_of_all_stacks": {"electron_barrier_ev": 2.48, "hole_barrier_ev": 2.719, "percent_with_a_gap": 100.0}, "partly_crystallised": false, "strongest_bragg_peak_of_the_cations": 0.228, "mean_atom_of_the_channel_faces": {"bonds_to_insulator_anions": 2.062, "bonds_to_insulator_cations": 0.25, "bonds_along_the_face": 0.0, "share_with_under_four_bonds": 0.062}, "largest_force_left_ev_angstrom": 0.106, "quench_ps": 13.8, "structure_from_learned_potential": {"lattice_angstrom": [[11.782, 0.0, 0.0], [0.0, 11.782, 0.0], [0.0, 0.0, 31.042]], "sites_fractional": [["Ga", 0.0188, 0.0076, 0.4586], ["In", 0.2693, 0.2917, 0.4708], ["Ga", 0.9693, 0.5689, 0.4871], ["In", 0.2417, 0.717, 0.475], ["Ga", 0.5441, 0.0309, 0.4802], ["In", 0.7457, 0.2505, 0.4663], ["Ga", 0.4915, 0.4909, 0.4748], ["In", 0.7837, 0.8128, 0.4879], ["As", 0.1023, 0.3961, 0.4319], ["As", 0.3964, 0.1353, 0.4327], ["As", 0.1368, 0.8685, 0.424], ["As", 0.3932, 0.6248, 0.426], ["As", 0.6112, 0.3806, 0.4245], ["As", 0.898, 0.1428, 0.4213], ["As", 0.628, 0.8869, 0.4312], ["As", 0.8726, 0.6584, 0.4291], ["Ga", 0.0147, 0.2666, 0.3781], ["In", 0.2643, 0.0115, 0.3804], ["Ga", 0.0051, 0.7548, 0.3788], ["In", 0.248, 0.4994, 0.3803], ["Ga", 0.4995, 0.2509, 0.3786], ["In", 0.7572, 0.0055, 0.3796], ["Ga", 0.508, 0.7579, 0.3811], ["In", 0.7545, 0.5092, 0.381], ["As", 0.1151, 0.125, 0.3321], ["As", 0.385, 0.375, 0.3321], ["As", 0.1151, 0.625, 0.3321], ["As", 0.385, 0.875, 0.3321], ["As", 0.6151, 0.125, 0.3321], ["As", 0.885, 0.375, 0.3321], ["As", 0.6151, 0.625, 0.3321], ["As", 0.885, 0.875, 0.3321], ["Ga", 0.0, 0.0, 0.2846], ["In", 0.25, 0.25, 0.2846], ["Ga", 0.0, 0.5, 0.2846], ["In", 0.25, 0.75, 0.2846], ["Ga", 0.5, 0.0, 0.2846], ["In", 0.75, 0.25, 0.2846], ["Ga", 0.5, 0.5, 0.2846], ["In", 0.75, 0.75, 0.2846], ["As", 0.1151, 0.375, 0.2372], ["As", 0.385, 0.125, 0.2372], ["As", 0.1151, 0.875, 0.2372], ["As", 0.385, 0.625, 0.2372], ["As", 0.6151, 0.375, 0.2372], ["As", 0.885, 0.125, 0.2372], ["As", 0.6151, 0.875, 0.2372], ["As", 0.885, 0.625, 0.2372], ["Ga", 0.0, 0.25, 0.1898], ["In", 0.25, 0.0, 0.1898], ["Ga", 0.0, 0.75, 0.1898], ["In", 0.25, 0.5, 0.1898], ["Ga", 0.5, 0.25, 0.1898], ["In", 0.75, 0.0, 0.1898], ["Ga", 0.5, 0.75, 0.1898], ["In", 0.75, 0.5, 0.1898], ["As", 0.1151, 0.125, 0.1423], ["As", 0.385, 0.375, 0.1423], ["As", 0.1151, 0.625, 0.1423], ["As", 0.385, 0.875, 0.1423], ["As", 0.6151, 0.125, 0.1423], ["As", 0.885, 0.375, 0.1423], ["As", 0.6151, 0.625, 0.1423], ["As", 0.885, 0.875, 0.1423], ["Ga", 0.0049, 0.9963, 0.0934], ["In", 0.2454, 0.2514, 0.0955], ["Ga", 0.9962, 0.5036, 0.0944], ["In", 0.2476, 0.7492, 0.0934], ["Ga", 0.5037, 0.9993, 0.0954], ["In", 0.7505, 0.2476, 0.0947], ["Ga", 0.5042, 0.4998, 0.0941], ["In", 0.7528, 0.7452, 0.0932], ["As", 0.117, 0.3817, 0.0455], ["As", 0.3707, 0.1103, 0.0523], ["As", 0.1042, 0.8576, 0.0409], ["As", 0.3961, 0.6343, 0.0461], ["As", 0.6053, 0.3592, 0.0461], ["As", 0.8946, 0.1307, 0.0472], ["As", 0.6263, 0.883, 0.0452], ["As", 0.8629, 0.5966, 0.0455], ["Ga", 0.996, 0.2672, 0.9976], ["In", 0.2684, 0.9636, 0.0014], ["Ga", 0.9672, 0.7221, 0.9977], ["In", 0.283, 0.4813, 0.0046], ["Ga", 0.4725, 0.2327, 0.0028], ["In", 0.7821, 0.9908, 0.9981], ["Ga", 0.5, 0.7726, 0.9969], ["In", 0.7423, 0.4399, 0.9885], ["Zr", 0.1225, 0.852, 0.8622], ["Mg", 0.4021, 0.4612, 0.6535], ["O", 0.3143, 0.691, 0.5373], ["O", 0.5228, 0.0387, 0.7176], ["O", 0.774, 0.5696, 0.9402], ["O", 0.2471, 0.2559, 0.8923], ["O", 0.6479, 0.6419, 0.5914], ["Zr", 0.1511, 0.6188, 0.9097], ["Mg", 0.9355, 0.1691, 0.6252], ["O", 0.9964, 0.6435, 0.601], ["Zr", 0.7209, 0.4949, 0.5598], ["Zr", 0.4535, 0.5006, 0.8198], ["O", 0.7782, 0.9808, 0.7348], ["O", 0.0648, 0.9475, 0.9186], ["Mg", 0.0763, 0.0968, 0.7175], ["O", 0.5561, 0.7042, 0.9496], ["Zr", 0.8938, 0.9064, 0.9117], ["Mg", 0.8846, 0.7597, 0.6017], ["O", 0.5028, 0.835, 0.7757], ["O", 0.5737, 0.5586, 0.5191], ["O", 0.7041, 0.7298, 0.7424], ["O", 0.6001, 0.0865, 0.5865], ["Mg", 0.9267, 0.4991, 0.9261], ["O", 0.1329, 0.0236, 0.8491], ["Zr", 0.8897, 0.9276, 0.6827], ["O", 0.5253, 0.1416, 0.9595], ["Zr", 0.7112, 0.2073, 0.5661], ["Mg", 0.005, 0.1027, 0.8225], ["O", 0.7371, 0.8586, 0.8977], ["Zr", 0.7043, 0.3771, 0.6617], ["O", 0.9069, 0.9412, 0.4907], ["O", 0.729, 0.5481, 0.6915], ["O", 0.9224, 0.1025, 0.6845], ["Zr", 0.9921, 0.4867, 0.6254], ["Zr", 0.9453, 0.6314, 0.8316], ["O", 0.4831, 0.8071, 0.601], ["Zr", 0.1264, 0.8662, 0.7522], ["O", 0.1241, 0.6428, 0.8417], ["O", 0.063, 0.4679, 0.8903], ["O", 0.2272, 0.7669, 0.9032], ["O", 0.9735, 0.7558, 0.8837], ["Zr", 0.3682, 0.1997, 0.8389], ["O", 0.939, 0.9152, 0.6203], ["O", 0.3235, 0.5164, 0.7706], ["O", 0.8597, 0.5501, 0.5281], ["O", 0.8935, 0.3527, 0.962], ["Mg", 0.2683, 0.5896, 0.7158], ["O", 0.2276, 0.0077, 0.7457], ["Zr", 0.2004, 0.1114, 0.5525], ["O", 0.1947, 0.715, 0.7434], ["O", 0.7681, 0.2376, 0.875], ["O", 0.2245, 0.2369, 0.8055], ["O", 0.6888, 0.9454, 0.6611], ["O", 0.1024, 0.6325, 0.5061], ["O", 0.8178, 0.8378, 0.5532], ["Zr", 0.5219, 0.2025, 0.7512], ["Zr", 0.6114, 0.0954, 0.653], ["O", 0.6351, 0.6613, 0.8671], ["O", 0.3485, 0.046, 0.8677], ["O", 0.2841, 0.0588, 0.9458], ["Zr", 0.4515, 0.0068, 0.9205], ["Zr", 0.9752, 0.3977, 0.7423], ["O", 0.3708, 0.4197, 0.5037], ["O", 0.2195, 0.7482, 0.6249], ["O", 0.9159, 0.5543, 0.7688], ["Mg", 0.2568, 0.6669, 0.8028], ["O", 0.6405, 0.3658, 0.5963], ["O", 0.1065, 0.2793, 0.722], ["O", 0.8295, 0.4578, 0.6147], ["O", 0.2994, 0.9025, 0.6711], ["O", 0.2731, 0.5239, 0.9383], ["O", 0.0313, 0.6238, 0.9569], ["O", 0.3696, 0.1205, 0.5409], ["Zr", 0.9502, 0.9725, 0.5549], ["O", 0.3825, 0.3459, 0.9766], ["O", 0.8166, 0.7548, 0.6598], ["Zr", 0.8543, 0.6521, 0.7129], ["Mg", 0.701, 0.9839, 0.8596], ["Zr", 0.403, 0.9206, 0.8201], ["O", 0.6869, 0.9046, 0.8024], ["Zr", 0.1326, 0.3519, 0.8505], ["O", 0.1986, 0.1171, 0.6665], ["O", 0.0252, 0.2212, 0.8676], ["O", 0.0933, 0.0531, 0.5089], ["O", 0.0456, 0.3156, 0.6309], ["Mg", 0.6166, 0.2156, 0.9107], ["O", 0.4499, 0.0898, 0.7955], ["O", 0.3596, 0.2272, 0.7184], ["O", 0.3022, 0.429, 0.8511], ["O", 0.4876, 0.5091, 0.8897], ["O", 0.86, 0.8208, 0.9712], ["O", 0.6495, 0.1342, 0.5027], ["O", 0.157, 0.5044, 0.5872], ["Zr", 0.4832, 0.6607, 0.5646], ["Zr", 0.6709, 0.498, 0.8899], ["O", 0.6289, 0.2283, 0.6972], ["O", 0.4155, 0.8895, 0.9722], ["O", 0.8769, 0.9931, 0.8467], ["O", 0.7541, 0.2067, 0.632], ["O", 0.2534, 0.4315, 0.6937], ["O", 0.083, 0.8452, 0.5661], ["O", 0.554, 0.7751, 0.6857], ["Zr", 0.5691, 0.607, 0.7101], ["O", 0.048, 0.1823, 0.9523], ["Mg", 0.3845, 0.769, 0.654], ["O", 0.8324, 0.0576, 0.9384], ["O", 0.9062, 0.2822, 0.7845], ["O", 0.1098, 0.4186, 0.7884], ["Zr", 0.3748, 0.389, 0.9116], ["O", 0.4998, 0.9292, 0.5211], ["O", 0.8632, 0.1221, 0.5656], ["O", 0.3185, 0.3307, 0.619], ["O", 0.7514, 0.34, 0.5249], ["O", 0.2027, 0.2827, 0.5372], ["O", 0.2527, 0.8445, 0.8122], ["O", 0.4443, 0.0706, 0.6409], ["O", 0.9298, 0.8065, 0.7318], ["O", 0.6816, 0.21, 0.7796], ["O", 0.9916, 0.0215, 0.767], ["O", 0.5817, 0.0644, 0.886], ["Mg", 0.8078, 0.1786, 0.7276], ["Zr", 0.6407, 0.7318, 0.8082], ["Zr", 0.1502, 0.686, 0.5718], ["Zr", 0.1505, 0.1042, 0.9085], ["O", 0.6488, 0.374, 0.9339], ["O", 0.436, 0.3217, 0.7888], ["Zr", 0.2892, 0.4173, 0.5652], ["Zr", 0.1519, 0.9153, 0.6288], ["O", 0.4747, 0.2757, 0.8804], ["O", 0.0713, 0.9237, 0.6895], ["O", 0.6354, 0.4262, 0.8303], ["Zr", 0.7632, 0.3131, 0.8202], ["Mg", 0.6477, 0.7879, 0.6317], ["O", 0.4041, 0.6566, 0.8344], ["Zr", 0.3388, 0.0488, 0.6972], ["Zr", 0.8673, 0.9015, 0.7888], ["O", 0.9819, 0.5291, 0.6878], ["O", 0.4038, 0.6172, 0.6824], ["Zr", 0.1922, 0.2869, 0.6619], ["O", 0.5595, 0.589, 0.7745], ["O", 0.0265, 0.8217, 0.8052], ["O", 0.2718, 0.9743, 0.587], ["Zr", 0.6217, 0.8945, 0.7293], ["O", 0.8185, 0.7349, 0.8141], ["O", 0.4701, 0.8631, 0.8743], ["O", 0.8456, 0.5064, 0.8613], ["Mg", 0.4722, 0.6965, 0.8925], ["Zr", 0.2653, 0.3528, 0.758], ["O", 0.8397, 0.3391, 0.7049], ["Mg", 0.7135, 0.7278, 0.933], ["O", 0.5491, 0.4435, 0.6818], ["Zr", 0.4426, 0.9984, 0.5755], ["Mg", 0.8997, 0.2086, 0.9159], ["O", 0.4095, 0.5316, 0.5934], ["O", 0.0732, 0.0734, 0.5959]]}, "structure_after_r2scan": {"lattice_angstrom": [[11.782, 0.0, 0.0], [0.0, 11.782, 0.0], [0.0, 0.0, 31.042]], "sites_fractional": [["Ga", 0.0097, 0.0009, 0.4594], ["In", 0.2625, 0.2835, 0.4708], ["Ga", 0.9574, 0.5722, 0.4898], ["In", 0.2342, 0.7132, 0.4764], ["Ga", 0.5351, 0.0258, 0.4805], ["In", 0.7386, 0.2445, 0.4676], ["Ga", 0.4835, 0.4853, 0.475], ["In", 0.7727, 0.8071, 0.487], ["As", 0.0997, 0.3922, 0.4319], ["As", 0.3922, 0.1324, 0.4325], ["As", 0.1313, 0.8646, 0.4247], ["As", 0.3883, 0.6246, 0.4269], ["As", 0.6068, 0.3769, 0.4249], ["As", 0.8944, 0.1417, 0.4225], ["As", 0.6213, 0.8836, 0.4305], ["As", 0.8678, 0.6558, 0.4288], ["Ga", 0.0126, 0.2642, 0.3784], ["In", 0.2602, 0.0073, 0.3811], ["Ga", 0.0021, 0.7516, 0.379], ["In", 0.246, 0.4971, 0.381], ["Ga", 0.4967, 0.2482, 0.3786], ["In", 0.7547, 0.0031, 0.3803], ["Ga", 0.5053, 0.7555, 0.3812], ["In", 0.7516, 0.5054, 0.3816], ["As", 0.1151, 0.125, 0.3321], ["As", 0.385, 0.375, 0.3321], ["As", 0.1151, 0.625, 0.3321], ["As", 0.385, 0.875, 0.3321], ["As", 0.6151, 0.125, 0.3321], ["As", 0.885, 0.375, 0.3321], ["As", 0.6151, 0.625, 0.3321], ["As", 0.885, 0.875, 0.3321], ["Ga", 0.0, 0.0, 0.2846], ["In", 0.25, 0.25, 0.2846], ["Ga", 0.0, 0.5, 0.2846], ["In", 0.25, 0.75, 0.2846], ["Ga", 0.5, 0.0, 0.2846], ["In", 0.75, 0.25, 0.2846], ["Ga", 0.5, 0.5, 0.2846], ["In", 0.75, 0.75, 0.2846], ["As", 0.1151, 0.375, 0.2372], ["As", 0.385, 0.125, 0.2372], ["As", 0.1151, 0.875, 0.2372], ["As", 0.385, 0.625, 0.2372], ["As", 0.6151, 0.375, 0.2372], ["As", 0.885, 0.125, 0.2372], ["As", 0.6151, 0.875, 0.2372], ["As", 0.885, 0.625, 0.2372], ["Ga", 0.0, 0.25, 0.1898], ["In", 0.25, 0.0, 0.1898], ["Ga", 0.0, 0.75, 0.1898], ["In", 0.25, 0.5, 0.1898], ["Ga", 0.5, 0.25, 0.1898], ["In", 0.75, 0.0, 0.1898], ["Ga", 0.5, 0.75, 0.1898], ["In", 0.75, 0.5, 0.1898], ["As", 0.1151, 0.125, 0.1423], ["As", 0.385, 0.375, 0.1423], ["As", 0.1151, 0.625, 0.1423], ["As", 0.385, 0.875, 0.1423], ["As", 0.6151, 0.125, 0.1423], ["As", 0.885, 0.375, 0.1423], ["As", 0.6151, 0.625, 0.1423], ["As", 0.885, 0.875, 0.1423], ["Ga", 0.0043, 0.9959, 0.094], ["In", 0.2439, 0.2532, 0.0955], ["Ga", 0.9942, 0.5035, 0.0943], ["In", 0.2488, 0.7486, 0.0941], ["Ga", 0.5044, 0.9979, 0.0949], ["In", 0.748, 0.2496, 0.0947], ["Ga", 0.5015, 0.5004, 0.0939], ["In", 0.7513, 0.7461, 0.0926], ["As", 0.1118, 0.38, 0.0455], ["As", 0.3693, 0.1105, 0.0532], ["As", 0.1041, 0.8563, 0.0432], ["As", 0.3901, 0.6293, 0.0455], ["As", 0.597, 0.3563, 0.0463], ["As", 0.8891, 0.1262, 0.0486], ["As", 0.6226, 0.8798, 0.0434], ["As", 0.8577, 0.5933, 0.0457], ["Ga", 0.987, 0.2614, 0.9999], ["In", 0.2641, 0.9657, 0.0033], ["Ga", 0.9713, 0.7194, 0.0014], ["In", 0.2701, 0.4831, 0.002], ["Ga", 0.4635, 0.2311, 0.0012], ["In", 0.7829, 0.9849, 0.9978], ["Ga", 0.4916, 0.7663, 0.9966], ["In", 0.7288, 0.4339, 0.9871], ["Zr", 0.1213, 0.8569, 0.8591], ["Mg", 0.3939, 0.4502, 0.6529], ["O", 0.3031, 0.6853, 0.5383], ["O", 0.5122, 0.0277, 0.7189], ["O", 0.7663, 0.5569, 0.9361], ["O", 0.2311, 0.252, 0.892], ["O", 0.633, 0.6291, 0.5934], ["Zr", 0.1313, 0.6232, 0.905], ["Mg", 0.9205, 0.1537, 0.6259], ["O", 0.987, 0.6294, 0.6038], ["Zr", 0.7099, 0.4865, 0.5614], ["Zr", 0.44, 0.4891, 0.8184], ["O", 0.7632, 0.9638, 0.7361], ["O", 0.067, 0.9418, 0.9188], ["Mg", 0.0621, 0.0886, 0.7186], ["O", 0.5385, 0.6905, 0.9496], ["Zr", 0.8978, 0.8911, 0.9142], ["Mg", 0.8873, 0.7585, 0.6011], ["O", 0.5025, 0.8227, 0.7777], ["O", 0.564, 0.5522, 0.5198], ["O", 0.6995, 0.7199, 0.7428], ["O", 0.5853, 0.0793, 0.5874], ["Mg", 0.925, 0.4955, 0.9351], ["O", 0.1259, 0.0291, 0.8496], ["Zr", 0.8704, 0.9211, 0.682], ["O", 0.516, 0.1359, 0.9595], ["Zr", 0.6974, 0.2006, 0.567], ["Mg", 0.9904, 0.1002, 0.8249], ["O", 0.738, 0.8463, 0.9036], ["Zr", 0.693, 0.3615, 0.663], ["O", 0.8959, 0.935, 0.4906], ["O", 0.7224, 0.5357, 0.6933], ["O", 0.9125, 0.0916, 0.6852], ["Zr", 0.981, 0.4702, 0.6246], ["Zr", 0.9366, 0.5949, 0.8294], ["O", 0.4739, 0.7989, 0.6009], ["Zr", 0.1181, 0.8492, 0.7466], ["O", 0.1104, 0.6335, 0.8361], ["O", 0.0257, 0.4789, 0.8835], ["O", 0.2252, 0.7586, 0.8981], ["O", 0.9843, 0.7485, 0.8855], ["Zr", 0.3512, 0.1855, 0.8382], ["O", 0.8886, 0.9291, 0.6185], ["O", 0.3137, 0.5035, 0.7693], ["O", 0.8498, 0.5441, 0.5302], ["O", 0.884, 0.3479, 0.9649], ["Mg", 0.2602, 0.5756, 0.7145], ["O", 0.2002, 0.002, 0.7439], ["Zr", 0.1903, 0.1012, 0.5534], ["O", 0.1874, 0.7, 0.7421], ["O", 0.7548, 0.2281, 0.8749], ["O", 0.2069, 0.2317, 0.8066], ["O", 0.6741, 0.9341, 0.6628], ["O", 0.0905, 0.6364, 0.5078], ["O", 0.8081, 0.8247, 0.5519], ["Zr", 0.5158, 0.1909, 0.7522], ["Zr", 0.5966, 0.0848, 0.6538], ["O", 0.6258, 0.6484, 0.8682], ["O", 0.3404, 0.0328, 0.8686], ["O", 0.2762, 0.0595, 0.9472], ["Zr", 0.4422, 0.9995, 0.9216], ["Zr", 0.9633, 0.3843, 0.7399], ["O", 0.3636, 0.4108, 0.5036], ["O", 0.2174, 0.7376, 0.6251], ["O", 0.908, 0.5417, 0.7672], ["Mg", 0.2486, 0.6586, 0.8016], ["O", 0.6283, 0.3558, 0.5974], ["O", 0.0946, 0.2656, 0.7216], ["O", 0.8185, 0.4426, 0.6152], ["O", 0.2862, 0.8856, 0.6768], ["O", 0.2466, 0.5141, 0.9356], ["O", 0.0282, 0.6197, 0.9594], ["O", 0.3589, 0.1077, 0.5405], ["Zr", 0.9334, 0.9686, 0.5556], ["O", 0.3716, 0.345, 0.9762], ["O", 0.8129, 0.7441, 0.6591], ["Zr", 0.8475, 0.643, 0.7116], ["Mg", 0.7013, 0.9716, 0.8651], ["Zr", 0.4033, 0.9078, 0.8224], ["O", 0.6867, 0.8878, 0.8088], ["Zr", 0.1175, 0.3489, 0.8492], ["O", 0.1902, 0.0993, 0.6641], ["O", 0.0107, 0.221, 0.8695], ["O", 0.0848, 0.0397, 0.5103], ["O", 0.0382, 0.3003, 0.631], ["Mg", 0.602, 0.2064, 0.9091], ["O", 0.4343, 0.0761, 0.7952], ["O", 0.339, 0.2139, 0.718], ["O", 0.2824, 0.4264, 0.8509], ["O", 0.4723, 0.4974, 0.8895], ["O", 0.8783, 0.8307, 0.9771], ["O", 0.639, 0.1296, 0.5032], ["O", 0.1469, 0.4929, 0.5858], ["Zr", 0.4717, 0.6513, 0.5648], ["Zr", 0.6538, 0.4799, 0.8878], ["O", 0.5959, 0.224, 0.6941], ["O", 0.4069, 0.8852, 0.9736], ["O", 0.8751, 0.9783, 0.8499], ["O", 0.7407, 0.1937, 0.633], ["O", 0.2415, 0.4187, 0.693], ["O", 0.0556, 0.8309, 0.5762], ["O", 0.547, 0.7612, 0.6854], ["Zr", 0.5613, 0.5937, 0.7105], ["O", 0.0378, 0.1784, 0.9542], ["Mg", 0.3778, 0.7585, 0.655], ["O", 0.8294, 0.0485, 0.9376], ["O", 0.8953, 0.2765, 0.7855], ["O", 0.0949, 0.4109, 0.7877], ["Zr", 0.3555, 0.3808, 0.9108], ["O", 0.4945, 0.9197, 0.5203], ["O", 0.8522, 0.1211, 0.5637], ["O", 0.3082, 0.318, 0.6186], ["O", 0.7379, 0.3342, 0.5258], ["O", 0.1943, 0.2713, 0.536], ["O", 0.2521, 0.8385, 0.8106], ["O", 0.4298, 0.0506, 0.642], ["O", 0.9222, 0.7979, 0.7332], ["O", 0.672, 0.2012, 0.778], ["O", 0.9509, 0.0424, 0.7677], ["O", 0.5738, 0.0515, 0.8865], ["Mg", 0.824, 0.1548, 0.7381], ["Zr", 0.6431, 0.7177, 0.8085], ["Zr", 0.139, 0.674, 0.5746], ["Zr", 0.1398, 0.1019, 0.9107], ["O", 0.636, 0.3628, 0.9341], ["O", 0.4188, 0.3069, 0.7885], ["Zr", 0.2806, 0.4057, 0.5649], ["Zr", 0.1503, 0.9074, 0.6299], ["O", 0.4543, 0.262, 0.8806], ["O", 0.0527, 0.9084, 0.686], ["O", 0.607, 0.4042, 0.8308], ["Zr", 0.7536, 0.3103, 0.8212], ["Mg", 0.6409, 0.777, 0.6306], ["O", 0.3935, 0.6456, 0.8334], ["Zr", 0.3275, 0.0386, 0.6992], ["Zr", 0.8602, 0.8947, 0.7901], ["O", 0.9701, 0.5137, 0.6871], ["O", 0.396, 0.6053, 0.6826], ["Zr", 0.1847, 0.271, 0.662], ["O", 0.5528, 0.5767, 0.7752], ["O", 0.0284, 0.8403, 0.8025], ["O", 0.263, 0.9596, 0.5857], ["Zr", 0.6097, 0.8797, 0.7285], ["O", 0.821, 0.7154, 0.8166], ["O", 0.463, 0.8515, 0.8777], ["O", 0.8134, 0.4717, 0.85], ["Mg", 0.4526, 0.6843, 0.8923], ["Zr", 0.2528, 0.3406, 0.7572], ["O", 0.8267, 0.3196, 0.7062], ["Mg", 0.6892, 0.7077, 0.9263], ["O", 0.5402, 0.4356, 0.6821], ["Zr", 0.4345, 0.9855, 0.5749], ["Mg", 0.8871, 0.2027, 0.9169], ["O", 0.3971, 0.5209, 0.5929], ["O", 0.0616, 0.0573, 0.5964]]}, "definitions": "The barrier for holes is the channel's valence edge less the insulator's, and that for electrons is the insulator's conduction edge less the channel's. By our own rule, the glass's valence edge passes over one filled level for every 20 anions, which in oxides usually puts it 0.2 to 0.7 eV under the highest, and with nitrogen can put it further. Its conduction edge passes over up to as many empty levels that are spread over fewer than ten atoms.", "run_times": ["r²SCAN and HSE06 on the channel's crystal in our DFT code (8 atoms): 279 s on 16 vCPUs (AMD EPYC).", "melt, quench and vibrations of the glass with PET-MAD, 6 runs (108 atoms): 1,157 to 1,258 s each on 4 vCPUs (Intel Xeon).", "r²SCAN relaxation of the glass in our DFT code, 6 runs (108 atoms): 94 to 515 s each on 16 vCPUs (AMD EPYC, Intel Xeon).", "levels of the glass in our DFT code, once with HSE06 and twice with dielectric-dependent PBE0, 6 runs (108 atoms): 250 to 481 s each on 16 vCPUs (AMD EPYC).", "melt and quench of the insulator on the channel with PET-MAD, 10 runs (243 atoms): 586 to 1,120 s each on 16 vCPUs (Intel Xeon).", "r²SCAN relaxation of the stack in our DFT code, 10 runs (243 atoms): 229 to 443 s each on 16 vCPUs (AMD EPYC, Intel Xeon)."]}